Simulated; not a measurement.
{"step": "HCOOH* → HCOO* + H*", "covered_by": "CH3*, 6 in the cell, or 5.9 a nm²", "face": "Ru(0001)", "about": "Part of a network of reactions for the thermal atomic layer deposition of Ru on itself. The slab was cut from the crystal at rev-vdW-DF2's lattice (a = 2.711, c = 4.276 Å), and is 6.4 Å thick, with its lowest 50% of atoms held. In rev-vdW-DF2's tests of this slab with Cl, CO and an adatom, a finer k-mesh than the energies' moved an energy of adsorption by up to 0.01 eV (0.5%), a wider cell (where the site was the same) by 0.01 eV (0.6%), and more held layers by 0.07 eV (3.3%), where the percentages are of those energies' mean size.", "method": "Plane-wave PAW DFT in our DFT code. rev-vdW-DF2 made the structures and vibrations, from starts that learned potentials proposed, and r²SCAN+rVV10, optB88-vdW and RPBE are single points on those structures. optB88-vdW is close kin to rev-vdW-DF2, so their agreement shows little. RPBE has no dispersion, so it binds large fragments too weakly, to the slab and to each other. A star marks what is adsorbed. Energies are electronic, with no zero-point energy unless they say so. PET-MAD ran with D3 dispersion. The slab is Ru64, with its lowest 32 atoms held, in a cell of 1.02 nm² by 25 Å, with a dipole correction. Its k-mesh is 2×2 shifted for structures and 3×3 shifted for energies, which are extrapolated from a Gaussian smearing of 0.2 eV. Each energy had a search for lower electronic states. rev-vdW-DF2's also tested for a magnet, and the other methods have spin only where it found one. In a bond or a structure the slab's atoms are marked (s) and the layer's (l), and z is from the slab's highest atom under the layer alone. Atoms count as bonded within 1.22 times the sum of their covalent radii plus 0.1 Å, and hollows of different stacking aren't told apart. Wavenumbers are with the slab held still, so by the reduced mass the stretch of a bond to one of its atoms is too low, by up to about half where that atom is much the lighter. The layer is held still too, so the stretch of a heavy atom's bond to one of its light atoms can be several times too low. The layer's copies are spectators, and whatever the equation names is added to them. Every structure has that same count, which stay whole on the slab but are arranged anew, and its energy is taken against the layer alone, as its own search arranged it, which needn't be the lowest way. What is added can squeeze the spectators into the rest of a small cell, which can cost more than on a wide face at this coverage. Only a metal atom that is added, bare or in a complex, may bond to spectators, and not if one of its ligands is their like. Any other bond to one counts as another species, and so as another step. Whether such a layer would form, or last at a process's temperature, isn't tested here. Each reactant and product is at its lowest found, in a cell of its own with the whole layer.", "the_layer_alone_in_rev-vdW-DF2": {"copies_by_their_bonds": {"C to 3 Ru": 4, "C to 2 Ru": 2}}, "search": "The learned potential PET-MAD began 18 scans and 40 guesses with the bonds half made, tried tops in 112 further arrangements of the spectators, and refined the lowest. DFT tried 3 of its lowest paths, and a lower one may exist. Moves between sites, of the spectators too, are taken to be faster than the step.", "known_errors": ["Against 15 barriers of small molecules on Ru, Rh, Ir and NiAl, derived from measurements (three are those of functionals that match molecular beams, one of them RPBE), the mean absolute error was 0.41 eV (46% of the mean size) in rev-vdW-DF2, 0.50 (55%) in r²SCAN+rVV10, 0.35 (39%) in optB88-vdW and 0.16 (18%) in RPBE. On average rev-vdW-DF2 put the 7 from the gas 0.56 eV (77%) too low, the 5 splittings on the surface 0.29 eV (31%) too low and the 3 recombinations 0.28 eV (22%) too high. In rev-vdW-DF2, 29 differences between them of over 0.2 eV (0.87 on average) were 58% off, and 86% had the right sign. So rev-vdW-DF2 missed our pass mark (0.2 eV and 25%, with differences under 50% off and 85% right in sign). RPBE met it. Trends between faces are barely tested. No measured case had a halogen, a precursor or a large ligand, or was on Mo or a silicide.", "That check is of clean faces. Among spectators only two values were checked, water's binding among O on Ru and CO's barrier to burning among O on Rh (with 0.44 of a layer, against the measured 0.5), and the mean absolute error was 0.18 eV (20% of the mean size) in rev-vdW-DF2, 0.33 (37%) in r²SCAN+rVV10, 0.18 (21%) in optB88-vdW and 0.27 (30%) in RPBE. These are too few for a pass.", "A lower arrangement may exist. A fragment that is no step's reactant has seldom had such a start.", "Of 161 random states and tops on covered faces, a search twice as long from another seed found one lower by over 0.1 eV for 29 (18%), by 1.12 eV at most, and only a higher one for 25. It found one for 1 of the 2 that had none.", "In 14 random cases with no spin in the narrower cells, VASP's r²SCAN+rVV10 gave the saddles' heights over their two ends within 0.008 eV of this program's on average (1.0% of their mean size), and 0.04 eV at worst."], "outcome": "The top is a saddle that was converged on DFT's forces, with a negative curvature along its mode. DFT relaxations from its two sides gave the structures before and after it. Those could stop at 0.05 eV/Å, so either may be a shelf and no true minimum.", "top_above_the_reactants_eV": {"covered": {"rev-vdW-DF2": 0.14, "r²SCAN+rVV10": 0.14, "optB88-vdW": 0.15, "RPBE": 0.22, "range": "0.08 eV, 49% of their mean size (0.01 eV without RPBE)"}, "clean": {"rev-vdW-DF2": 0.31, "r²SCAN+rVV10": 0.32, "optB88-vdW": 0.33, "RPBE": 0.39}}, "top_above_the_free_molecule_eV": {"covered": {"rev-vdW-DF2": -0.57, "r²SCAN+rVV10": -0.67, "optB88-vdW": -0.72, "RPBE": 0.25, "range": "0.97 eV, 176% of their mean size (0.15 eV without RPBE)", "signs": "differ, but only by RPBE's"}, "clean": {"rev-vdW-DF2": -0.53, "r²SCAN+rVV10": -0.7, "optB88-vdW": -0.54, "RPBE": 0.2}}, "top_above_the_products_eV": {"covered": {"rev-vdW-DF2": 1.45, "r²SCAN+rVV10": 1.58, "optB88-vdW": 1.52, "RPBE": 1.34, "range": "0.24 eV, 16% of their mean size (0.13 eV without RPBE)"}, "clean": {"rev-vdW-DF2": 1.39, "r²SCAN+rVV10": 1.55, "optB88-vdW": 1.39, "RPBE": 1.24}}, "reaction_energy_eV": {"covered": {"rev-vdW-DF2": -1.31, "r²SCAN+rVV10": -1.44, "optB88-vdW": -1.37, "RPBE": -1.13, "range": "0.31 eV, 24% of their mean size (0.13 eV without RPBE)", "signs": "agree"}, "clean": {"rev-vdW-DF2": -1.07, "r²SCAN+rVV10": -1.23, "optB88-vdW": -1.06, "RPBE": -0.86}}, "rise_of_the_top_from_the_clean_face_eV": {"rev-vdW-DF2": -0.04, "r²SCAN+rVV10": 0.03, "optB88-vdW": -0.18, "RPBE": 0.05, "range": "0.23 eV, of values near zero (0.21 eV without RPBE)", "signs": "differ, but only by RPBE's"}, "rates": {"about": "By transition-state theory, at kT/h over the highest in free energy of the top and the two sides, with no tunnelling, diffusion or count of equivalent paths. Where two fragments meet, a constant is per site, and is to be multiplied by both coverages. The adsorbate's atoms vibrate harmonically on a rigid slab, with imaginary modes and those under 50 cm⁻¹ raised to that, which understates the entropy of what is loosely bound. They leave out the layer's own vibrations and the entropy of its arrangements.", "°C": [200, 300, 400], "forward": {"rev-vdW-DF2_zero_point_change_to_the_top_eV": -0.16, "rev-vdW-DF2_prefactor_over_the_top_at_300_°C_per_s": "6.9e+12", "log10_rate_constant_per_s": {"rev-vdW-DF2": [13.0, 13.0, 13.1], "r²SCAN+rVV10": [13.0, 13.0, 13.0], "optB88-vdW": [12.8, 12.9, 12.9], "RPBE": [12.1, 12.3, 12.5], "range": [0.9, 0.7, 0.6], "range_without_RPBE": [0.2, 0.1, 0.2]}}, "backward": {"rev-vdW-DF2_zero_point_change_to_the_top_eV": -0.08, "rev-vdW-DF2_prefactor_over_the_top_at_300_°C_per_s": "3.6e+13", "log10_rate_constant_per_s": {"rev-vdW-DF2": [-1.1, 1.5, 3.4], "r²SCAN+rVV10": [-2.5, 0.4, 2.4], "optB88-vdW": [-1.9, 0.9, 2.8], "RPBE": [0.0, 2.5, 4.2], "range": [2.5, 2.1, 1.8], "range_without_RPBE": [1.4, 1.1, 1.0]}}, "from_the_gas": {"about": "Of an ideal gas that is trapped at every collision, and then either leaves or takes this step, on 15 sites a nm². It assumes a free way to where the path begins, which may be a ready hole in the layer, so the real chance may be orders of magnitude lower.", "collisions_per_site_and_s_at_10_Pa": [12000.0, 11000.0, 10000.0], "log10_chance_per_collision_if_the_way_in_is_free": {"rev-vdW-DF2": [0.0, 0.0, 0.0], "r²SCAN+rVV10": [0.0, 0.0, 0.0], "optB88-vdW": [0.0, 0.0, 0.0], "RPBE": [-5.3, -5.0, -4.7], "range": [5.3, 5.0, 4.7], "range_without_RPBE": [0.0, 0.0, 0.0]}}}, "in_rev-vdW-DF2": {"apart": {"HCOOH*": "O to 1 Ru", "H*": "H to 3 Ru", "HCOO*": "O to 1 Ru (×2)"}, "along_the_path": {"before": {"eV_against_the_top_on_the_structures_mesh": -0.14, "parting_O4–H5_Å": 1.05, "bonded": "O to 1 Ru"}, "top": {"eV_against_the_top_on_the_structures_mesh": 0.0, "parting_O4–H5_Å": 1.32, "bonded": "O to 1 Ru; H to 1 Ru"}, "after": {"eV_against_the_top_on_the_structures_mesh": -1.07, "parting_O4–H5_Å": 2.3, "bonded": "O to 1 Ru (×2); H to 3 Ru"}}, "at_the_top": {"bonds_to_the_slab_Å": {"O1–Ru(s)": [2.16], "H5–Ru(s)": [1.97]}, "own_bonds_Å": {"O1–C2": 1.26, "C2–H3": 1.11, "C2–O4": 1.28}, "bader_charge_e": -0.41, "bader_charges_e": {"O1": -1.14, "C2": 1.57, "H3": 0.07, "O4": -1.08, "H5": 0.18}, "work_function_eV": {"the_layer_alone": 3.84, "with_it": 4.05}, "wavenumbers_cm-1": "1055i 91 107 129 210 276 296 667 772 908 963 1285 1333 1551 2912", "to_the_nearest_spectators_Å": ["O4–H(l) 2.40", "O4–H(l) 2.64", "O4–H(l) 2.98"], "structure_Å": "O1 0.00 0.00 2.18; C2 0.89 -0.34 3.01; H3 0.67 -0.14 4.08; O4 2.01 -0.88 2.76; H5 2.06 -1.16 1.46; Ru(s) 0.09 -0.13 0.03; Ru(s) 2.78 -0.14 -0.06; H(l) 0.84 -2.90 2.21; H(l) 3.44 1.32 2.50; H(l) 2.95 -3.70 2.55"}}, "doubts": ["The barrier to getting through the layer from the gas has no estimate here, and may be what limits this step."], "run_times": ["a search for a fragment's layers with the learned potential PET-MAD (120 atoms): 2,572 s on 16 vCPUs (AMD EPYC).", "anneals by molecular dynamics, and relaxations with a learned potential, and not DFT (88 atoms): 100 s on one shared H100.", "relaxations with a learned potential, and not DFT (88 atoms): 2 s on one shared H100.", "rev-vdW-DF2 relaxation of a slab in our DFT code, 4 runs (88 atoms): 51 to 123 s each on 16 vCPUs (AMD EPYC).", "rev-vdW-DF2 single point on a slab in our DFT code, with a search for lower electronic states, 4 runs (88 to 93 atoms): 25 to 1,154 s each on 16 vCPUs (AMD EPYC, Intel Xeon).", "a search for a fragment's poses with the learned potential PET-MAD (69 atoms): 489 s on 16 vCPUs (AMD EPYC).", "a search for a step's saddles with the learned potential PET-MAD, 2 runs (69 to 93 atoms): 1,134 to 1,227 s each on 16 vCPUs (AMD EPYC).", "a search for a fragment's poses among spectators with the learned potential PET-MAD (93 atoms): 422 s on 16 vCPUs (AMD EPYC).", "rev-vdW-DF2 search for a saddle and its ends in our DFT code, with the learned potential PET-MAD choosing the steps (93 atoms): 942 s on 16 vCPUs (Intel Xeon).", "r²SCAN+rVV10 single point on a slab in our DFT code, with a search for lower electronic states, 2 runs (88 to 93 atoms): 154 to 196 s each on 16 vCPUs (AMD EPYC).", "optB88-vdW single point on a slab in our DFT code, with a search for lower electronic states, 2 runs (88 to 93 atoms): 62 to 70 s each on 16 vCPUs (AMD EPYC).", "RPBE single point on a slab in our DFT code, with a search for lower electronic states, 2 runs (88 to 93 atoms): 52 to 59 s each on 16 vCPUs (AMD EPYC).", "rev-vdW-DF2 force constants of an adsorbate by finite differences in our DFT code (93 atoms): 598 s on 16 vCPUs (Intel Xeon)."]}